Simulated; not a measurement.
{"formula": "VFe14Co", "space_group": "Cmmm", "property": "magnetic ground state among collinear orders", "method": {"name": "r²SCAN", "program": "dft", "known_error": "On metals of V to Ni other than oxides and halides in our tests, it told rightly whether a magnet has a net moment or is an antiferromagnet in 82 of 96, made strong magnets' net moments 14% too large on average, and gave moments to 13 of 22 that have no magnetic order. Its competing phases and elements may have used any of our builds. Put on one zero, their energies agreed within 0.13 meV per atom in nine of ten, but about one magnetic run in fifty ended in another state."}, "notes": ["The moments are spins alone, and a site's is that within a sphere whose radius is about 0.4 of its atom's shortest bond.", "A label such as Fe1 counts that element's sites, in the structure's order.", "Moments that are too large can reverse the polarisation's sign, as they do in iron.", "r²SCAN puts the magnetic metals Cr, Fe and Co too low in energy beside many of their compounds, so one that has been made can seem unstable, most of all where that element is among its competing phases.", "In our tests r²SCAN made most magnetic metals' net moments too large, a few by over half. A weak moment can be several times too large, and even a large one may not be real."], "caution": "Some of these results are doubtful; see the notes after them.", "structure": {"cell": {"a": 5.719, "b": 8.1, "c": 8.073}, "sites": [["V", "2a", 0, 0, 0], ["Fe", "2c", 0.5, 0, 0.5], ["Fe", "2d", 0, 0, 0.5], ["Fe", "4e", 0.25, 0.25, 0], ["Fe", "4f", 0.25, 0.25, 0.5], ["Fe", "8n", 0, 0.2497, 0.2515], ["Fe", "8o", 0.2534, 0, 0.2498], ["Co", "2b", 0.5, 0, 0]], "relaxed_in": "r²SCAN", "starting_structure": "a calculated one from the Alexandria database"}, "values": {"magnetic_order": "ferrimagnetic", "kind_of_order_is_decided_in_this_method": true, "net_moment_μB_per_formula_unit": 35.28, "magnetisation_T": 2.2, "site_moments_μB": {"V": -1.89, "Fe1": 2.78, "Fe2": 2.78, "Fe3": 2.67, "Fe4": 2.72, "Fe5": 2.69, "Fe6": 2.7, "Co": 1.87}, "spin_polarisation_at_fermi_level_percent": -45, "list_of_orders": [{"order": "the ground state's order (spins opposed in none of the Co–Fe6 pairs at 2.46 Å, none of the Fe1–Fe6 pairs at 2.46 Å, none of the Fe4–Fe5 pairs at 2.46 Å, all of the Fe3–V pairs at 2.48 Å, none of the Fe2–Fe4 pairs at 2.48 Å and none of the Co–Fe3 pairs at 2.48 Å)", "energy_meV_per_magnetic_atom": 0}, {"order": "spins opposed in none of the Co–Fe6 pairs at 2.46 Å, none of the Fe1–Fe6 pairs at 2.46 Å, none of the Fe4–Fe5 pairs at 2.46 Å, all of the Fe3–V pairs at 2.48 Å, all of the Fe2–Fe4 pairs at 2.48 Å and none of the Co–Fe3 pairs at 2.48 Å", "energy_meV_per_magnetic_atom": 89}, {"order": "spins opposed in none of the Co–Fe6 pairs at 2.46 Å, none of the Fe1–Fe6 pairs at 2.46 Å, none of the Fe4–Fe5 pairs at 2.46 Å, half of the Fe3–V pairs at 2.48 Å, none of the Fe2–Fe4 pairs at 2.48 Å and half of the Co–Fe3 pairs at 2.48 Å", "energy_meV_per_magnetic_atom": 92}, {"order": "spins opposed in all of the Co–Fe6 pairs at 2.46 Å, all of the Fe1–Fe6 pairs at 2.46 Å, all of the Fe4–Fe5 pairs at 2.46 Å, all of the Fe3–V pairs at 2.48 Å, none of the Fe2–Fe4 pairs at 2.48 Å and none of the Co–Fe3 pairs at 2.48 Å (0.2 μB on V and 1.3 μB on Co)", "energy_meV_per_magnetic_atom": 451}]}, "ground_state": {"method": "r²SCAN", "program": "dft", "energy_above_hull_meV_per_atom": 10}, "notes_on_the_results": {"notes": ["By their coarse meshes of k-points, the list's energies can be several meV off.", "The polarisation is averaged over about 0.1 eV, and is negative since it favours the minority spin.", "Spins are parallel out to 2.46 Å, and opposed in all of the Fe3–V pairs at 2.48 Å and in none of the Fe3–Fe5 pairs at 2.48 Å.", "This is the lowest state found from 89 collinear starts. The list's distances and energies, per V or Fe or Co atom, are from rougher runs with fewer k-points, on the structure relaxed from parallel spins. Some spins of a parallel start turned over by themselves, so there is no relaxed parallel state to compare with. The list leaves out further states, from +98 up."]}}